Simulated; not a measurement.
{"formula": "MoFeB", "space_group": "Pmma", "property": "relaxed structure and formation energy", "method": {"name": "r²SCAN", "program": "dft", "known_error": "On magnetic metals in our tests, it missed measured formation enthalpies by 0.08 eV per atom and volumes by 2% on average. Its competing phases and elements may have used any of our builds. Put on one zero, their energies agreed within 0.13 meV per atom in nine of ten, but about one magnetic run in fifty ended in another state."}, "notes": ["A learned potential took the relaxation's first steps, and DFT finished it. No distortion of lower symmetry was looked for, except any that an order of spins or orbitals brings, so the crystal may be unstable against one.", "The hull is built from a list of measured and predicted phases of these elements, in the same method. Most of those were relaxed by a learned potential and then loosely by DFT, which in a few left the potential's cell as it was.", "In our tests the cohesive energies of 22 transition metals missed by 0.4 eV per atom on average, and a compound carries its elements' errors in proportion.", "The states at the Fermi level are averaged over about 0.1 eV.", "A label such as Mo1 counts that element's sites, in the structure's order.", "The formation energy is relative to bcc Mo, ferromagnetic bcc Fe and α-rhombohedral B.", "r²SCAN puts the magnetic metals Cr, Fe and Co too low in energy beside many of their compounds, so one that has been made can seem unstable, most of all where that element is among its competing phases. In our tests, the formation energies of CoSb, Co₂P, Zr₂Co, HfCo₂, FeGe, FeSi and Cr₃Si lay about 0.1 to 0.2 eV per atom above measured ones, but those of Pt's alloys with Cr or Fe (CrPt₃, FePt, FePt₃ and Fe₃Pt) lay about as far below.", "A non-collinear magnetic order, of which none was calculated, may be lower.", "r²SCAN can give a metal moments that are too large, or that the real one lacks, and can choose the wrong order."], "values": {"formation_energy_eV_per_atom": -0.315, "energy_above_hull_meV_per_atom": 61, "cohesive_energy_eV_per_atom": 5.81, "band_gap_eV": 0.0, "states_at_fermi_level_per_eV_per_atom": 0.36, "unenhanced_sommerfeld_coefficient_mJ_per_K2_per_mol_of_atoms": 0.86, "density_g_per_cm3": 8.55, "volume_Å3_per_atom": 10.52, "magnetic_order": "antiferromagnetic", "kind_of_order_is_decided_in_this_method": true, "net_moment_μB_per_formula_unit": 0.0, "dimensions_of_bonding": 3, "is_polar": false, "nearest_neighbours_Å": {"B–B": 1.89, "Fe–B": 2.14, "Mo–B": 2.32}, "neighbours": {"Mo1": "5 B (4 at 2.35 and 1 at 2.42 Å), 6 Fe (2 at 2.57 and 4 at 2.65 Å) and 6 Mo (4 at 3.08 and 2 at 3.10 Å)", "Mo2": "5 B (2 at 2.32, 2 at 2.34 and 1 at 2.46 Å), 6 Fe (2 at 2.60, 2 at 2.62 and 2 at 2.64 Å) and 6 Mo at 2.92 to 3.31 Å", "Fe1": "4 B (2 at 2.14 and 2 at 2.25 Å), 2 Fe at 2.55 Å and 6 Mo (2 at 2.57 and 4 at 2.62 Å) [FeB₄ tetrahedron, angles 93 to 117°]", "Fe2": "3 B (2 at 2.15 and 1 at 2.29 Å), 3 Fe (1 at 2.55, 1 at 2.62 and 1 at 2.64 Å) and 6 Mo (2 at 2.60, 2 at 2.64 and 2 at 2.65 Å)", "B1": "6 Fe (2 at 2.14 and 4 at 2.15 Å) and 3 Mo (1 at 2.42 and 2 at 2.46 Å) [BFe₆Mo₃ tricapped trigonal prism]", "B2": "1 B at 1.89 Å, 2 Fe at 2.25 and 2.29 Å and 6 Mo (2 at 2.32, 2 at 2.34 and 2 at 2.35 Å)"}, "lowest_mixture_of_other_formulas": [{"formula": "Mo2FeB2", "space_group": "P4/mbm", "share_of_atoms": 0.833, "formation_energy_eV_per_atom": -0.451, "structure_is_from": "the Materials Project"}, {"formula": "Fe", "share_of_atoms": 0.167}], "energy_above_that_mixture_meV_per_atom": 61}, "structure": {"cell": {"a": 10.277, "b": 3.099, "c": 5.946}, "sites": [["Mo", "2e", 0.25, 0, 0.1447], ["Mo", "4i", 0.0454, 0, 0.7673], ["Fe", "2f", 0.25, 0.5, 0.8003], ["Fe", "4j", 0.1224, 0.5, 0.4323], ["B", "2e", 0.25, 0, 0.5517], ["B", "4j", 0.0866, 0.5, 0.0523]], "relaxed_in": "r²SCAN", "before_relaxation": {"source": "a calculated one from the Alexandria database", "space_group": "Pmma", "cell": {"a": 10.193, "b": 3.103, "c": 5.968}, "sites": [["Mo", "2e", 0.25, 0, 0.1454], ["Mo", "4i", 0.0447, 0, 0.7694], ["Fe", "2f", 0.25, 0.5, 0.7973], ["Fe", "4j", 0.1229, 0.5, 0.4329], ["B", "2e", 0.25, 0, 0.5508], ["B", "4j", 0.0878, 0.5, 0.0506]]}}, "notes_on_the_results": {"notes": ["Another structure of this formula, one built by analogy with a form of WFeB, in space group Pnma, lies 17 meV per atom below the crystal. That structure has a formation energy of −0.333 eV per atom and 10.5 Å³ per atom, and is listed with 12 atoms in its primitive cell. On its own mesh of k-points, that structure's gap is zero in r²SCAN."]}, "run_times": {"relaxation_and_ground_state": ["The learned potential PET-OMat, first guess at the structure, which DFT may not use (18 atoms): 10 s on 4 vCPUs (AMD EPYC).", "r²SCAN single point, 2 runs (18 atoms): 29 s (240 k-points, light settings) and 36 s (60 k-points, spin-polarised) on 4 vCPUs (Intel Xeon).", "r²SCAN single point, 41 runs (spin-polarised): from 9 s (18 atoms, 210 k-points, light settings) to 96 s (18 atoms, 528 k-points) on 16 vCPUs, summing to 19 min.", "r²SCAN relaxation, 8 runs (spin-polarised): from 27 s to 2.1 min (both of those: 36 atoms, 108 k-points, 6 steps) on 16 vCPUs, summing to 7.2 min.", "r²SCAN single point with band energies (18 atoms, 528 k-points, bands at 234 k-points, spin-polarised): 1.7 min on 16 vCPUs (Intel Xeon).", "Together these used 7.6 vCPU-hours."]}}